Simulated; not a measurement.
{"formula": "Sr2CeYCu2RuO10", "space_group": "I4mm", "property": "band gap", "method": {"name": "HSE06, without phonons or spin–orbit coupling", "program": "dft", "known_error": "In our tests on 44 magnetic insulators of 3d metals, HSE06 missed the measured gap, mostly an edge of absorption, by 0.7 eV on average, and was usually too wide."}, "notes": ["Whether the gap is direct is judged in the zone of the magnetic cell, which is twice as large as the crystal's primitive cell and folds its bands.", "The remaining notes are on the crystal's structure and ground state.", "r²SCAN leaves the 4f electron of trivalent Ce at the Fermi level, which can make an insulator a metal. A partly filled 4f shell has several states in r²SCAN, and a calculation can end in one that is up to 0.1 eV per atom above the lowest. r²SCAN binds monovalent Cu in oxides too weakly against divalent Cu and the metal, by about 0.1 eV for each Cu atom in our test against measurement. So it makes Cu₂O unstable against CuO and Cu, though the real one is stable.", "Without a U, r²SCAN can turn an insulating oxide or halide with moments into a metal.", "r²SCAN can give a metal moments that are too large, or that the real one lacks, and can choose the wrong order."], "caution": "Some of these results are doubtful; see the notes after them.", "structure": {"cell": {"a": 3.84, "c": 28.408}, "sites": [["Sr", "2a", 0, 0, 0], ["Sr", "2a", 0, 0, 0.1571], ["Ce", "2a", 0, 0, 0.2875], ["Y", "2a", 0, 0, 0.8767], ["Cu", "2a", 0, 0, 0.4345], ["Cu", "2a", 0, 0, 0.7252], ["Ru", "2a", 0, 0, 0.5807], ["O", "2a", 0, 0, 0.513], ["O", "2a", 0, 0, 0.6496], ["O", "4b", 0, 0.5, 0.0816], ["O", "4b", 0, 0.5, 0.2318], ["O", "4b", 0, 0.5, 0.3304], ["O", "4b", 0, 0.5, 0.4301]], "relaxed_in": "r²SCAN", "starting_structure": "a calculated one from the Materials Project"}, "values": {"band_gap_eV": 0.88, "gap_type": "indirect", "least_direct_gap_eV": 1.25}, "ground_state": {"method": "r²SCAN", "program": "dft", "energy_above_hull_meV_per_atom": 33, "band_gap_eV": 0.0, "magnetic_order": "antiferromagnetic"}, "notes_on_the_results": {"notes": ["The moments change markedly in HSE06: one on Cu is 0.69 μB and has turned over, against 0.51 μB in r²SCAN.", "HSE06 can hold up moments and open a false gap in a compound of a 4d or 5d metal that is really a metal, as many ruthenates and molybdates are.", "The structure was relaxed as a metal's, since r²SCAN leaves it no gap.", "The remaining notes are on the crystal's structure and ground state.", "The ground state leaves out spin–orbit coupling, which is strong on Ru, and can change or remove the moments, and with them the order and any gap."]}, "run_times": {"this_property": ["HSE06 single point with band energies, 2 runs (34 atoms, 45 k-points, bands at 7 k-points, spin-polarised): 19 to 29 min each on 32 vCPUs (Intel Xeon).", "PBEsol+U single point, 6 runs (34 atoms, 9 k-points, spin-polarised): 59 s to 2.3 min each on 4 vCPUs (Intel Xeon), summing to 9.8 min.", "PBEsol+U search for the lowest filling of the orbitals (34 atoms, 9 k-points, spin-polarised, light settings): 1.9 min on 4 vCPUs (Intel Xeon).", "Together these used 27 vCPU-hours."]}}